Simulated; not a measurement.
{"material": "amorphous SiO₂/largely crystalline HfO₂ with an oxide layer of 50% Ge and 50% Pm", "family": "dipole layers between amorphous silica and largely crystalline hafnia", "design": {"dopant": "Pm", "codopant": "Ge", "share": 50}, "added_cations_1e14_per_cm2": {"Ge": 3.63, "Pm": 3.63}, "method": "Learned potentials made this structure. NEP89 quenched the two films, and PET-MAD relaxed them, and then, with every mass set to 25 u, melted the middle of the stack at 5000 K, held it at 3200 K for 4.5 ps, cooled it to 1400 K in 9 ps and then to 100 K, and relaxed it. r²SCAN in our DFT code at 500 eV (PAW, Γ point, dipole correction) then relaxed it for up to 12 steps, towards 0.12 eV/Å. Atoms tagged 0 stayed where the potentials put them, and those tagged 2 moved as one body. The undoped stacks' and crystalline oxides' values were calculated beforehand in our DFT code, with the same PAW files. A threshold shift is the vacuum step of a blank, which is the same stack with a layer of HfO₂, less this stack's. The learned potential is poor for open 4f shells, so it melted La in place of Pm, and only the DFT relaxation tells the two apart. There Pm is trivalent, with its 4f electrons held in the core, so their levels are left out of the gap.", "check_against_measurements": "This method missed its check: for six elements, differences between mean shifts were 0.32 V off, where 0.25 was allowed and predicting no change gives 0.44. That supports a large change's direction, and not its size. The other quantities are unchecked. No measured shift was compared for Ge. No measured shift was compared for Pm.", "limits": "There is no silicon channel, gate metal or fixed charge, and the layer was put at the interface by hand. The potentials have no explicit long-range electrostatics. PET-MAD's energies favour large dipoles more than r²SCAN's do, so it probably exaggerates differences between layers. The slab's free faces can set its gap. The melt's height is fixed by an assumed volume for each oxide, which the added thickness mostly repeats.", "note": "This is one small glass. Its step scatters from glass to glass by 0.6 to 1.2 V, depending on the layer, so only the mean of many is a prediction. A state's shares are as our DFT code divides it among the atoms, and another division would give other shares.", "caution": "Some of these results are doubtful; see the notes after them.", "zero_of_the_shifts": "The blank only adds HfO₂ to HfO₂, which should shift nothing, yet its vacuum step lies 0.26 ± 0.05 V from that of the stack with no layer, for an unknown cause. So the zero of these shifts is unsure by about that much, and those from the blank were mostly more negative than the measured ones. This layer's mean shift is negative from the blank and positive from the stack with no layer, so the calculation doesn't show which way it moves a threshold.", "threshold_shift_of_all_cells_V": {"mean": -0.233, "standard_error": 0.072, "cells": 126, "mean_from_the_stack_with_no_layer": 0.036}, "r2SCAN": {"vacuum_step_hafnia_less_silica_eV": -2.425, "slab_gap_eV": 3.924, "highest_filled_state_shares": {"O": 0.95, "Si": 0.03, "Hf": 0.0, "Ge": 0.0, "Pm": 0.02}, "lowest_empty_state_shares": {"O": 0.4, "Si": 0.0, "Hf": 0.58, "Ge": 0.01, "Pm": 0.01}, "threshold_shift_V": 0.04, "largest_force_left_eV_per_angstrom": 0.102, "dopants": {"Ge": {"effective_coordination_number": 4.11, "oxygen_bond_angstrom": 1.781, "share_of_its_oxygens_on_Si": 0.0, "share_of_its_oxygens_on_Hf": 0.8}, "Pm": {"effective_coordination_number": 4.96, "oxygen_bond_angstrom": 2.373, "share_of_its_oxygens_on_Si": 0.45, "share_of_its_oxygens_on_Hf": 0.55}}, "Si_O_Si_bridges": 43, "oxygens_on_one_Si": 10, "O_O_bonds": 0}, "structure_from_the_learned_potentials": {"cell_angstrom": [10.5, 10.5, 29.0], "elements": "O Si Si Si O O O Si O O O Si Si O Si O Si Si Si O Si O O Si O O O Si Si O O O O O Si O O Si O O Si O O O O Si O O Si O O O O Si O Si O O O Si Si O O Si O O O O O O O O Hf O O Hf O O O O Hf O O Hf Hf O Hf O O O Hf O Hf O O O O O Hf O Hf O O O Hf O O Hf O O Hf Hf O O Hf O O O O Hf Hf O O O O Hf O Hf O O Hf O O O Hf O O O Hf O Hf O O Hf Ge O O Ge O O O O Ge Ge O O Pm O O O O Pm Pm O O Pm", "tags": "1110001111100100011011100101100111000101100000110010101100000111001000012121221112122112221111122121211122121111212222112211112222121122222211211111111111111111111111", "positions_angstrom": [[3.553, 3.723, 12.276], [4.481, 4.47, 11.154], [6.398, 7.368, 9.022], [1.159, 3.825, 5.822], [6.919, 7.622, 5.838], [6.469, 1.469, 6.059], [10.358, 4.065, 9.718], [10.121, 4.076, 11.317], [0.688, 7.406, 15.833], [7.68, 9.689, 10.584], [1.836, 10.211, 13.038], [8.874, 3.632, 6.147], [10.361, 4.846, 8.322], [2.753, 5.854, 13.479], [3.841, 4.795, 5.626], [1.033, 4.197, 7.408], [7.846, 0.888, 6.736], [7.224, 0.532, 9.836], [4.624, 9.818, 9.795], [4.77, 3.497, 5.226], [7.223, 5.453, 11.46], [10.022, 0.7, 10.277], [5.81, 1.97, 16.669], [8.081, 8.376, 6.721], [1.217, 0.791, 8.058], [7.055, 6.409, 12.709], [1.856, 8.238, 7.239], [2.4, 9.542, 11.697], [0.554, 10.429, 9.301], [8.982, 2.022, 6.441], [10.392, 9.069, 8.691], [9.948, 2.63, 11.999], [5.376, 8.372, 9.776], [6.076, 4.286, 11.38], [2.26, 1.358, 6.956], [3.602, 4.779, 7.225], [3.718, 9.927, 8.449], [9.158, 1.29, 11.544], [2.317, 4.683, 5.033], [7.753, 1.732, 10.823], [2.209, 4.358, 13.009], [7.567, 8.204, 8.281], [1.594, 2.268, 5.807], [10.159, 4.002, 5.196], [4.715, 6.122, 5.304], [6.066, 3.047, 6.11], [4.128, 6.052, 11.261], [5.612, 0.588, 9.719], [0.318, 7.854, 7.715], [0.245, 6.421, 8.488], [3.93, 9.929, 11.258], [8.157, 9.908, 6.18], [2.017, 3.476, 14.344], [4.162, 3.597, 8.167], [8.763, 4.918, 11.531], [3.468, 6.942, 12.448], [7.372, 3.883, 5.585], [3.384, 2.216, 7.768], [7.768, 0.681, 8.322], [3.17, 9.232, 7.073], [5.41, 7.195, 6.314], [4.04, 3.921, 9.716], [7.096, 6.366, 10.084], [4.454, 0.994, 16.455], [5.585, 6.609, 7.829], [2.811, 0.039, 6.179], [1.656, 9.914, 10.331], [9.612, 7.793, 6.594], [8.996, 4.578, 7.47], [4.389, 8.449, 6.382], [5.712, 3.369, 7.682], [4.553, 7.816, 13.246], [4.259, 0.125, 23.538], [7.561, 7.188, 18.206], [5.732, 0.126, 22.153], [2.864, 0.16, 19.747], [2.967, 8.882, 23.91], [8.252, 7.124, 21.959], [7.017, 0.122, 18.506], [7.101, 8.82, 20.339], [0.743, 3.82, 16.001], [8.255, 3.625, 21.96], [8.508, 6.429, 15.423], [4.259, 3.625, 23.541], [6.843, 5.378, 22.445], [4.434, 0.188, 17.928], [7.79, 8.201, 16.218], [5.726, 7.126, 22.151], [0.16, 1.875, 23.961], [0.16, 8.876, 23.964], [5.909, 1.928, 18.753], [9.461, 4.344, 16.944], [8.605, 3.695, 19.865], [7.229, 1.875, 20.364], [2.263, 5.395, 20.231], [3.006, 0.126, 21.952], [5.407, 8.874, 23.966], [1.812, 8.921, 20.369], [9.511, 3.625, 23.541], [4.914, 6.929, 19.055], [1.593, 5.38, 22.439], [4.234, 1.9, 19.841], [5.893, 8.53, 16.814], [1.4, 3.246, 18.157], [1.596, 1.877, 22.438], [0.475, 7.128, 22.148], [9.548, 8.902, 19.568], [6.846, 1.875, 22.446], [1.762, 1.882, 20.352], [9.596, 1.768, 19.164], [4.745, 8.533, 15.067], [8.68, 7.136, 19.904], [5.731, 3.626, 22.154], [7.107, 5.379, 20.277], [1.596, 8.878, 22.437], [0.48, 0.127, 22.148], [0.158, 5.377, 23.964], [5.405, 5.377, 23.967], [2.146, 5.184, 16.468], [2.839, 3.532, 19.694], [9.509, 7.126, 23.541], [8.257, 0.119, 21.96], [2.792, 8.757, 15.622], [8.918, 9.778, 16.11], [7.186, 3.563, 18.483], [8.491, 0.026, 19.879], [3.004, 3.628, 21.957], [9.514, 0.123, 23.54], [8.218, 5.378, 23.914], [8.22, 1.878, 23.916], [2.995, 7.331, 19.826], [2.964, 5.382, 23.91], [6.885, 8.868, 14.55], [4.13, 6.652, 15.893], [6.845, 8.876, 22.444], [3.0, 7.135, 21.955], [0.479, 3.628, 22.148], [2.968, 1.878, 23.909], [4.256, 7.128, 23.539], [5.408, 1.875, 23.967], [5.757, 8.886, 18.785], [4.234, 9.139, 19.972], [8.218, 8.875, 23.917], [6.096, 5.417, 18.485], [2.418, 7.037, 16.378], [7.796, 3.279, 14.896], [4.504, 4.108, 18.451], [8.085, 4.646, 15.908], [0.153, 1.794, 16.314], [9.936, 8.002, 13.59], [8.863, 0.45, 12.934], [3.277, 2.05, 16.257], [10.156, 6.644, 14.62], [0.55, 1.676, 18.063], [1.505, 0.249, 18.225], [9.633, 5.372, 19.787], [0.834, 9.897, 14.996], [6.481, 5.173, 16.493], [2.334, 7.909, 11.849], [2.284, 7.476, 18.045], [1.001, 4.639, 11.971], [4.195, 4.18, 15.759], [7.64, 1.003, 14.975], [4.868, 0.094, 15.178], [10.435, 4.962, 14.489], [7.881, 8.485, 12.403]]}, "structure_after_r2SCAN": {"cell_angstrom": [10.5, 10.5, 29.0], "elements": "O Si Si Si O O O Si O O O Si Si O Si O Si Si Si O Si O O Si O O O Si Si O O O O O Si O O Si O O Si O O O O Si O O Si O O O O Si O Si O O O Si Si O O Si O O O O O O O O Hf O O Hf O O O O Hf O O Hf Hf O Hf O O O Hf O Hf O O O O O Hf O Hf O O O Hf O O Hf O O Hf Hf O O Hf O O O O Hf Hf O O O O Hf O Hf O O Hf O O O Hf O O O Hf O Hf O O Hf Ge O O Ge O O O O Ge Ge O O Pm O O O O Pm Pm O O Pm", "tags": "1110001111100100011011100101100111000101100000110010101100000111001000012121221112122112221111122121211122121111212222112211112222121122222211211111111111111111111111", "positions_angstrom": [[3.664, 3.801, 12.257], [4.583, 4.55, 11.134], [6.394, 7.384, 9.016], [1.159, 3.825, 5.822], [6.919, 7.622, 5.838], [6.469, 1.469, 6.059], [10.395, 4.082, 9.722], [10.2, 4.153, 11.317], [0.791, 7.752, 15.748], [7.649, 9.762, 10.581], [1.843, 10.374, 12.956], [8.874, 3.632, 6.147], [10.361, 4.846, 8.322], [2.935, 5.941, 13.458], [3.841, 4.795, 5.626], [1.033, 4.197, 7.408], [7.846, 0.888, 6.736], [7.207, 0.593, 9.821], [4.641, 9.854, 9.776], [4.77, 3.497, 5.226], [7.317, 5.564, 11.47], [10.039, 0.76, 10.228], [6.216, 2.188, 16.503], [8.081, 8.376, 6.721], [1.217, 0.791, 8.058], [7.192, 6.579, 12.68], [1.856, 8.238, 7.239], [2.408, 9.614, 11.67], [0.552, 10.435, 9.277], [8.982, 2.022, 6.441], [10.392, 9.069, 8.691], [9.988, 2.699, 11.969], [5.387, 8.405, 9.768], [6.166, 4.389, 11.463], [2.26, 1.358, 6.956], [3.602, 4.779, 7.225], [3.718, 9.927, 8.449], [9.184, 1.386, 11.465], [2.317, 4.683, 5.033], [7.774, 1.821, 10.758], [2.338, 4.462, 12.969], [7.567, 8.204, 8.281], [1.594, 2.268, 5.807], [10.159, 4.002, 5.196], [4.715, 6.122, 5.304], [6.066, 3.047, 6.11], [4.21, 6.138, 11.212], [5.598, 0.651, 9.704], [0.318, 7.854, 7.715], [0.245, 6.421, 8.488], [3.927, 9.999, 11.225], [8.157, 9.908, 6.18], [2.154, 3.642, 14.34], [4.162, 3.597, 8.167], [8.863, 5.028, 11.54], [3.584, 7.05, 12.402], [7.372, 3.883, 5.585], [3.384, 2.216, 7.768], [7.768, 0.681, 8.322], [3.17, 9.232, 7.073], [5.41, 7.195, 6.314], [4.131, 3.96, 9.718], [7.115, 6.386, 10.06], [4.772, 1.355, 16.319], [5.585, 6.609, 7.829], [2.811, 0.039, 6.179], [1.626, 9.888, 10.313], [9.612, 7.793, 6.594], [8.996, 4.578, 7.47], [4.389, 8.449, 6.382], [5.712, 3.369, 7.682], [4.652, 7.969, 13.167], [4.694, 0.519, 23.336], [7.826, 7.549, 17.971], [6.166, 0.52, 21.951], [3.266, 0.54, 19.547], [3.402, 9.276, 23.708], [8.686, 7.518, 21.757], [7.375, 0.442, 18.341], [7.49, 9.172, 20.15], [0.909, 4.121, 15.913], [8.69, 4.019, 21.758], [8.661, 6.66, 15.266], [4.694, 4.019, 23.339], [7.278, 5.772, 22.243], [4.754, 0.51, 17.773], [7.966, 8.482, 15.963], [6.161, 7.52, 21.949], [0.595, 2.269, 23.759], [0.595, 9.27, 23.762], [6.307, 2.223, 18.565], [9.571, 4.574, 16.783], [8.926, 4.09, 19.622], [7.631, 2.238, 20.167], [2.604, 5.781, 20.071], [3.441, 0.52, 21.751], [5.842, 9.268, 23.764], [2.2, 9.329, 20.184], [9.946, 4.019, 23.34], [5.234, 7.31, 18.894], [2.028, 5.774, 22.237], [4.618, 2.345, 19.595], [6.107, 8.858, 16.621], [1.664, 3.616, 17.998], [2.031, 2.271, 22.236], [0.91, 7.522, 21.946], [9.902, 9.245, 19.304], [7.281, 2.269, 22.244], [2.16, 2.259, 20.154], [9.943, 2.112, 18.988], [4.871, 8.842, 14.915], [9.002, 7.507, 19.662], [6.166, 4.02, 21.952], [7.458, 5.774, 20.059], [2.03, 9.272, 22.235], [0.915, 0.521, 21.946], [0.593, 5.771, 23.762], [5.84, 5.771, 23.765], [2.275, 5.567, 16.317], [3.174, 3.942, 19.468], [9.944, 7.52, 23.339], [8.692, 0.513, 21.759], [2.899, 9.095, 15.45], [9.024, 10.11, 15.843], [7.406, 3.938, 18.331], [8.876, 0.371, 19.68], [3.439, 4.022, 21.755], [9.949, 0.517, 23.338], [8.652, 5.772, 23.713], [8.655, 2.272, 23.714], [3.341, 7.714, 19.637], [3.399, 5.776, 23.708], [6.997, 9.106, 14.317], [4.29, 7.028, 15.822], [7.28, 9.27, 22.242], [3.434, 7.529, 21.753], [0.914, 4.022, 21.947], [3.402, 2.272, 23.708], [4.691, 7.522, 23.337], [5.843, 2.269, 23.765], [6.101, 9.234, 18.603], [4.621, 9.512, 19.824], [8.652, 9.269, 23.715], [6.366, 5.791, 18.261], [2.554, 7.408, 16.253], [8.013, 3.468, 14.674], [4.679, 4.641, 18.176], [8.226, 4.846, 15.673], [0.474, 2.052, 16.186], [10.068, 8.291, 13.521], [8.885, 0.539, 12.844], [3.669, 2.493, 16.247], [10.319, 6.914, 14.528], [0.904, 1.996, 17.913], [1.874, 0.59, 18.073], [9.963, 5.754, 19.534], [0.88, 10.118, 14.881], [6.626, 5.414, 16.263], [2.376, 7.982, 11.892], [2.504, 7.85, 17.916], [1.113, 4.685, 11.938], [4.298, 4.645, 15.676], [7.66, 1.194, 14.726], [5.094, 0.432, 15.023], [10.649, 5.254, 14.362], [8.075, 8.604, 12.339]]}, "notes_on_the_results": {"known_limit": "Where our DFT code holds a lanthanide's 4f shell in the core, it uses pslibrary's PAW files with an added f projector. That projector was set by agreement with VASP, so a repeat in VASP isn't wholly independent. "}, "run_times": ["melt and quench of 2 cells with the learned potential PET-MAD, 64 runs (166 atoms): 2,229 to 7,440 s each on 4 vCPUs (AMD EPYC, Intel Xeon).", "r²SCAN relaxation in our DFT code, 127 runs (166 atoms): 146 to 2,264 s each on 16 vCPUs (AMD EPYC, Intel Xeon).", "HSE06 single point in our DFT code, 4 runs (166 atoms): 524 to 1,050 s each on 16 vCPUs (AMD EPYC, Intel Xeon)."]}